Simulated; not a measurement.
{"material": "amorphous SiO₂/largely crystalline HfO₂ with an oxide layer of 50% Al and 50% Zr", "family": "dipole layers between amorphous silica and largely crystalline hafnia", "design": {"dopant": "Al", "codopant": "Zr", "share": 50}, "added_cations_1e14_per_cm2": {"Al": 3.63, "Zr": 3.63}, "method": "Learned potentials made this structure. NEP89 quenched the two films, and PET-MAD relaxed them, and then, with every mass set to 25 u, melted the middle of the stack at 5000 K, held it at 3200 K for 4.5 ps, cooled it to 1400 K in 9 ps and then to 100 K, and relaxed it. r²SCAN at 500 eV (PAW, Γ point, dipole correction) then relaxed it for up to 12 steps, towards 0.12 eV/Å. Atoms tagged 0 stayed where the potentials put them, and those tagged 2 moved as one body. The undoped stacks' and crystalline oxides' values were calculated beforehand in the DFT code, with the same PAW files. A threshold shift is the vacuum step of a blank, which is the same stack with a layer of HfO₂, less this stack's.", "check_against_measurements": "This method missed its check: for six elements, differences between mean shifts were 0.32 V off, where 0.25 was allowed and predicting no change gives 0.44. That supports a large change's direction, and not its size. The other quantities are unchecked. Measured with Al alone, in other stacks: +40 mV for each 10¹⁴/cm² (Suarez-Segovia et al., IEEE Electron Device Letters), and +0.12 V for 0.56 nm of its oxide (Zheng et al., IEEE Transactions on Electron Devices, 2022). No measured shift was compared for Zr.", "limits": "There is no silicon channel, gate metal or fixed charge, and the layer was put at the interface by hand. The potentials have no explicit long-range electrostatics. PET-MAD's energies favour large dipoles more than r²SCAN's do, so it probably exaggerates differences between layers. The slab's free faces can set its gap. The melt's height is fixed by an assumed volume for each oxide, which the added thickness mostly repeats.", "note": "This is one small glass. Its step scatters from glass to glass by 0.6 to 1.2 V, depending on the layer, so only the mean of many is a prediction. A state's shares are as the DFT code divides it among the atoms, and another division would give other shares.", "zero_of_the_shifts": "The blank only adds HfO₂ to HfO₂, which should shift nothing, yet its vacuum step lies 0.26 ± 0.05 V from that of the stack with no layer, for an unknown cause. So the zero of these shifts is unsure by about that much, and those from the blank were mostly more negative than the measured ones.", "threshold_shift_of_all_cells_V": {"mean": 0.092, "standard_error": 0.076, "cells": 128, "mean_from_the_stack_with_no_layer": 0.357}, "r2SCAN": {"vacuum_step_hafnia_less_silica_eV": -2.604, "slab_gap_eV": 3.456, "highest_filled_state_shares": {"O": 0.95, "Si": 0.03, "Hf": 0.0, "Zr": 0.0, "Al": 0.01}, "lowest_empty_state_shares": {"O": 0.42, "Si": 0.0, "Hf": 0.55, "Zr": 0.02, "Al": 0.01}, "threshold_shift_V": 0.677, "largest_force_left_eV_per_angstrom": 0.067, "dopants": {"Al": {"effective_coordination_number": 4.2, "oxygen_bond_angstrom": 1.81, "share_of_its_oxygens_on_Si": 0.53, "share_of_its_oxygens_on_Hf": 0.42}, "Zr": {"effective_coordination_number": 4.61, "oxygen_bond_angstrom": 2.036, "share_of_its_oxygens_on_Si": 0.4, "share_of_its_oxygens_on_Hf": 0.55}}, "Si_O_Si_bridges": 39, "oxygens_on_one_Si": 18, "O_O_bonds": 0}, "structure_from_the_learned_potentials": {"cell_angstrom": [10.5, 10.5, 29.0], "elements": "O O O O Si O O Si Si Si O O Si O O O O Si Si O O O O O Si Si O Si O O O O O Si Si Si O Si Si Si Si O O O O O O Si O O O O O O O O O O Si Si Si O O Si O O Si O O O Si O O O O O Hf O O Hf O O O O Hf O O O O O O O Hf O Hf O Hf O O Hf O O Hf Hf Hf Hf O Hf Hf O O Hf O O Hf O O O O O O Hf Hf O Hf O O O O O Hf Hf Hf O O Hf O Hf O O Hf O O O O O Zr O O O Al O Al O Zr O O O Zr Al O Al Zr O O O", "tags": "1011010000011000100100010110010101111111100011011001010111101110100100012111122221221221111122111222111211122112121221212111211212122222122112221111111111111111111111", "positions_angstrom": [[2.116, 5.757, 10.853], [8.428, 9.501, 7.566], [1.131, 2.619, 9.843], [2.551, 5.634, 17.537], [6.46, 1.243, 6.089], [9.563, 0.161, 13.07], [7.334, 5.438, 5.806], [0.918, 10.482, 6.604], [5.293, 10.36, 8.334], [8.407, 6.592, 6.265], [3.147, 2.494, 6.172], [7.488, 3.554, 10.058], [7.077, 7.986, 11.393], [2.041, 4.934, 6.143], [6.105, 4.55, 8.056], [6.341, 0.931, 7.682], [4.953, 10.267, 9.916], [0.314, 2.493, 8.416], [7.405, 8.448, 8.261], [2.317, 10.452, 9.974], [0.814, 1.424, 7.326], [8.409, 8.034, 5.434], [5.873, 8.886, 7.873], [5.211, 5.149, 10.306], [0.693, 5.272, 7.01], [4.281, 8.176, 12.784], [3.416, 3.878, 12.075], [3.574, 0.929, 6.218], [9.287, 2.164, 8.809], [4.776, 2.72, 9.926], [3.861, 0.274, 7.693], [3.408, 9.243, 11.934], [2.281, 0.068, 5.706], [1.063, 9.519, 9.468], [6.746, 7.191, 16.737], [9.749, 5.238, 11.988], [7.5, 10.256, 14.716], [1.013, 6.448, 9.875], [8.296, 2.208, 10.071], [8.57, 9.54, 13.724], [3.661, 10.472, 10.896], [7.872, 6.982, 7.757], [10.147, 10.115, 5.655], [5.003, 0.852, 5.419], [5.778, 8.446, 12.233], [1.269, 8.022, 10.026], [0.218, 3.897, 7.675], [4.531, 2.811, 11.541], [3.995, 1.296, 11.829], [9.927, 5.966, 6.239], [1.153, 6.205, 8.238], [3.95, 6.619, 12.493], [7.592, 0.254, 5.429], [7.312, 7.231, 15.258], [3.555, 4.084, 8.183], [7.639, 0.804, 10.521], [4.029, 8.508, 14.378], [7.277, 6.426, 11.501], [0.545, 2.611, 11.363], [6.264, 4.364, 6.424], [2.888, 5.412, 12.244], [10.234, 10.084, 10.148], [10.059, 5.99, 10.554], [4.898, 4.13, 9.097], [9.497, 2.053, 11.291], [6.743, 2.852, 5.975], [3.355, 4.049, 6.557], [0.39, 4.071, 12.042], [0.94, 9.397, 7.808], [4.732, 4.597, 5.869], [8.635, 9.6, 5.956], [7.4, 8.482, 9.886], [4.602, 9.515, 21.765], [5.46, 6.304, 17.2], [1.222, 0.591, 19.245], [8.676, 1.135, 19.893], [2.523, 2.318, 19.341], [7.371, 0.768, 23.525], [2.073, 9.513, 21.559], [0.831, 2.515, 23.147], [7.37, 7.771, 23.537], [10.452, 4.789, 16.161], [7.37, 4.264, 23.531], [4.927, 4.269, 23.574], [7.712, 1.19, 16.074], [4.927, 7.763, 23.576], [4.606, 2.517, 21.76], [10.287, 7.338, 16.569], [7.844, 4.796, 15.057], [8.4, 4.344, 19.942], [5.973, 4.294, 19.053], [9.804, 0.744, 16.323], [6.076, 2.516, 23.154], [9.849, 9.514, 21.768], [4.328, 4.738, 17.81], [1.512, 2.756, 15.181], [0.092, 9.294, 16.199], [4.929, 0.768, 23.576], [7.322, 6.024, 21.576], [6.074, 9.515, 23.157], [0.917, 7.934, 19.468], [8.484, 7.512, 20.012], [2.463, 9.401, 19.248], [0.825, 6.016, 23.15], [7.4, 2.748, 19.384], [5.895, 9.591, 18.733], [5.924, 7.816, 19.582], [3.488, 7.765, 22.045], [6.07, 6.016, 23.157], [3.587, 0.659, 19.926], [6.25, 2.452, 15.51], [8.735, 7.767, 22.058], [0.06, 5.544, 18.81], [7.32, 9.517, 21.572], [6.956, 6.153, 19.57], [4.605, 6.017, 21.757], [10.183, 4.269, 23.578], [4.137, 9.571, 17.883], [2.124, 7.768, 23.523], [3.302, 7.633, 19.885], [9.851, 6.019, 21.764], [1.927, 6.136, 19.464], [9.988, 1.06, 18.437], [0.783, 2.866, 18.356], [3.491, 4.266, 22.042], [8.756, 2.835, 17.773], [9.656, 9.504, 18.054], [2.077, 2.518, 21.559], [3.981, 0.911, 15.554], [2.124, 4.262, 23.516], [0.388, 1.426, 14.262], [3.492, 0.766, 22.042], [8.738, 4.268, 22.057], [10.184, 0.767, 23.576], [9.853, 2.519, 21.764], [0.829, 9.513, 23.149], [7.931, 6.479, 17.718], [8.741, 0.767, 22.054], [2.124, 0.763, 23.513], [3.987, 4.089, 15.881], [9.73, 7.481, 18.534], [2.074, 6.022, 21.563], [10.182, 7.764, 23.581], [7.326, 2.521, 21.57], [1.214, 1.698, 12.5], [8.194, 8.953, 12.219], [7.416, 3.437, 13.853], [9.891, 6.178, 13.291], [6.658, 8.767, 17.173], [9.502, 8.554, 14.589], [4.54, 2.409, 16.124], [3.134, 4.33, 19.769], [10.122, 4.122, 17.791], [8.344, 4.395, 12.275], [9.148, 6.325, 15.108], [6.794, 0.958, 17.982], [8.834, 2.217, 14.556], [2.124, 5.396, 13.725], [3.304, 9.677, 15.803], [9.074, 0.094, 11.288], [1.41, 10.264, 14.922], [6.774, 4.776, 11.1], [1.93, 4.609, 15.488], [1.834, 9.147, 17.223], [3.957, 2.618, 17.873], [5.911, 3.359, 12.326]]}, "structure_after_r2SCAN": {"cell_angstrom": [10.5, 10.5, 29.0], "elements": "O O O O Si O O Si Si Si O O Si O O O O Si Si O O O O O Si Si O Si O O O O O Si Si Si O Si Si Si Si O O O O O O Si O O O O O O O O O O Si Si Si O O Si O O Si O O O Si O O O O O Hf O O Hf O O O O Hf O O O O O O O Hf O Hf O Hf O O Hf O O Hf Hf Hf Hf O Hf Hf O O Hf O O Hf O O O O O O Hf Hf O Hf O O O O O Hf Hf Hf O O Hf O Hf O O Hf O O O O O Zr O O O Al O Al O Zr O O O Zr Al O Al Zr O O O", "tags": "1011010000011000100100010110010101111111100011011001010111101110100100012111122221221221111122111222111211122112121221212111211212122222122112221111111111111111111111", "positions_angstrom": [[2.181, 5.716, 10.794], [8.428, 9.501, 7.566], [1.186, 2.611, 9.787], [3.038, 5.531, 17.222], [6.46, 1.243, 6.089], [9.77, 0.054, 13.003], [7.334, 5.438, 5.806], [0.918, 10.482, 6.604], [5.293, 10.36, 8.334], [8.407, 6.592, 6.265], [3.147, 2.494, 6.172], [7.497, 3.506, 10.046], [7.201, 7.952, 11.338], [2.041, 4.934, 6.143], [6.105, 4.55, 8.056], [6.341, 0.931, 7.682], [5.001, 10.252, 9.916], [0.314, 2.493, 8.416], [7.405, 8.448, 8.261], [2.373, 10.428, 9.984], [0.814, 1.424, 7.326], [8.409, 8.034, 5.434], [5.873, 8.886, 7.873], [5.236, 5.134, 10.31], [0.693, 5.272, 7.01], [4.424, 8.087, 12.65], [3.482, 3.824, 12.033], [3.574, 0.929, 6.218], [9.287, 2.164, 8.809], [4.816, 2.704, 9.905], [3.861, 0.274, 7.693], [3.494, 9.2, 11.933], [2.281, 0.068, 5.706], [1.121, 9.508, 9.451], [7.107, 7.194, 16.469], [9.862, 5.196, 11.904], [7.713, 10.199, 14.612], [1.079, 6.449, 9.847], [8.325, 2.175, 10.085], [8.758, 9.44, 13.644], [3.717, 10.444, 10.898], [7.872, 6.982, 7.757], [10.147, 10.115, 5.655], [5.003, 0.852, 5.419], [5.893, 8.441, 12.116], [1.336, 8.016, 10.032], [0.218, 3.897, 7.675], [4.614, 2.768, 11.523], [4.093, 1.255, 11.829], [9.927, 5.966, 6.239], [1.153, 6.205, 8.238], [4.082, 6.55, 12.341], [7.592, 0.254, 5.429], [7.524, 7.161, 14.951], [3.555, 4.084, 8.183], [7.693, 0.774, 10.571], [4.317, 8.288, 14.269], [7.359, 6.392, 11.43], [0.62, 2.577, 11.295], [6.264, 4.364, 6.424], [2.988, 5.368, 12.159], [10.294, 10.088, 10.106], [10.129, 5.962, 10.491], [4.898, 4.13, 9.097], [9.564, 2.03, 11.283], [6.743, 2.852, 5.975], [3.355, 4.049, 6.557], [0.489, 4.024, 11.994], [0.94, 9.397, 7.808], [4.732, 4.597, 5.869], [8.635, 9.6, 5.956], [7.49, 8.498, 9.863], [5.189, 9.362, 21.362], [5.941, 6.238, 17.106], [1.745, 0.473, 18.881], [9.2, 0.947, 19.547], [2.966, 2.184, 18.989], [7.958, 0.615, 23.121], [2.66, 9.36, 21.155], [1.418, 2.362, 22.744], [7.957, 7.618, 23.133], [10.668, 4.632, 16.118], [7.957, 4.11, 23.127], [5.514, 4.116, 23.17], [8.065, 1.161, 15.898], [5.514, 7.61, 23.172], [5.193, 2.364, 21.356], [10.871, 7.176, 16.243], [8.068, 4.694, 14.986], [9.099, 4.102, 19.36], [6.49, 4.134, 18.743], [10.172, 0.571, 16.008], [6.663, 2.362, 22.75], [10.436, 9.361, 21.364], [4.797, 4.588, 17.467], [1.811, 2.656, 15.068], [0.518, 9.152, 15.852], [5.516, 0.614, 23.172], [7.909, 5.87, 21.172], [6.661, 9.362, 22.753], [1.444, 7.83, 19.176], [9.002, 7.341, 19.634], [2.937, 9.272, 18.879], [1.412, 5.862, 22.746], [7.807, 2.528, 19.027], [6.264, 9.516, 18.539], [6.44, 7.717, 19.358], [4.074, 7.612, 21.641], [6.657, 5.863, 22.753], [4.144, 0.531, 19.547], [6.553, 2.364, 15.374], [9.322, 7.614, 21.655], [0.617, 5.481, 18.579], [7.907, 9.364, 21.168], [7.423, 6.078, 19.159], [5.192, 5.864, 21.353], [10.77, 4.116, 23.174], [4.585, 9.454, 17.535], [2.711, 7.615, 23.119], [3.852, 7.526, 19.505], [10.438, 5.866, 21.36], [2.463, 6.035, 19.117], [10.48, 0.915, 18.089], [1.136, 2.771, 18.195], [4.077, 4.113, 21.638], [9.113, 2.528, 17.404], [10.178, 9.36, 17.747], [2.664, 2.365, 21.155], [4.31, 0.854, 15.104], [2.711, 4.109, 23.112], [0.656, 1.356, 14.124], [4.079, 0.612, 21.638], [9.325, 4.114, 21.653], [10.771, 0.614, 23.173], [10.44, 2.366, 21.36], [1.416, 9.36, 22.745], [8.418, 6.481, 17.314], [9.328, 0.613, 21.65], [2.711, 0.61, 23.109], [4.329, 4.03, 15.558], [10.292, 7.365, 18.197], [2.661, 5.869, 21.16], [10.768, 7.61, 23.177], [7.913, 2.368, 21.166], [1.379, 1.644, 12.34], [8.337, 8.884, 12.157], [7.615, 3.381, 13.733], [10.058, 6.125, 13.199], [7.094, 8.739, 16.979], [9.691, 8.439, 14.484], [4.803, 2.331, 15.735], [3.676, 4.198, 19.401], [10.344, 4.008, 17.822], [8.454, 4.388, 12.176], [9.395, 6.21, 15.021], [7.104, 0.877, 17.871], [9.093, 2.18, 14.395], [2.246, 5.39, 13.649], [3.684, 9.626, 15.524], [9.161, 0.061, 11.266], [1.776, 10.184, 14.638], [6.821, 4.761, 11.052], [2.132, 4.543, 15.39], [2.259, 9.047, 16.922], [4.316, 2.479, 17.494], [5.991, 3.331, 12.309]]}, "run_times": ["melt and quench of 2 cells with the learned potential PET-MAD, 64 runs (166 atoms): 2,160 to 4,729 s each on 4 vCPUs (Intel Xeon).", "r²SCAN relaxation, 128 runs (166 atoms): 83 to 837 s each on 16 vCPUs (AMD EPYC, Intel Xeon).", "HSE06 single point, 4 runs (166 atoms): 379 to 714 s each on 16 vCPUs (AMD EPYC, Intel Xeon)."]}